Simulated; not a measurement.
{"formula": "K3ReO2(CN)4", "space_group": "P-1", "property": "band gap", "method": {"name": "HSE06, without phonons or spin–orbit coupling, but for the values that name the coupling", "program": "dft", "known_error": "In our tests on 25 oxides of early transition metals to which it gave 2 to 4 eV, HSE06 missed the measured gap, mostly an edge of absorption, by 0.4 eV on average, and was usually too wide."}, "notes": ["The change that spin–orbit coupling makes to the gap is from HSE06 made self-consistent with it.", "Coordinates of k are in the reciprocal axes of the conventional cell."], "caution": "The crystal's structure or ground state is in some doubt; see the notes after the results.", "structure": {"cell": {"a": 6.315, "b": 6.968, "c": 7.45, "alpha": 107.87, "beta": 110.14, "gamma": 104.72}, "sites": [["K", "1a", 0, 0, 0], ["K", "2i", 0.4588, 0.6648, 0.3032], ["Re", "1g", 0, 0.5, 0.5], ["C", "2i", 0.1007, 0.4022, 0.7487], ["C", "2i", 0.3259, 0.7935, 0.6712], ["O", "2i", 0.1608, 0.3643, 0.3897], ["N", "2i", 0.1549, 0.3421, 0.8808], ["N", "2i", 0.4914, 0.0521, 0.2532]], "relaxed_in": "r²SCAN", "starting_structure": "a measured one from the Crystallography Open Database"}, "values": {"band_gap_eV": 3.93, "gap_type": "direct", "valence_top_at": "zone-boundary point k = (0.5, 0, 0)", "conduction_bottom_at": "zone-boundary point k = (0.5, 0, 0)", "least_direct_gap_eV": 3.93, "band_gap_with_spin_orbit_eV": 3.88, "least_direct_gap_with_spin_orbit_eV": 3.88}, "ground_state": {"method": "r²SCAN", "program": "dft", "energy_above_hull_meV_per_atom": 126, "band_gap_eV": 2.84, "band_gap_with_spin_orbit_eV": 2.78, "magnetic_order": "none"}, "notes_on_the_results": {"notes": ["The remaining notes are on the crystal's structure and ground state.", "Learned potentials relaxed some other structures of this formula and put them higher, and DFT didn't calculate them, so one may still be lower."]}, "run_times": {"this_property": ["HSE06 single point with band energies, 2 runs (14 atoms): 17 s (18 k-points, bands at 1 k-point) and 22 s (36 k-points, bands at 8 k-points) on 16 vCPUs (AMD EPYC).", "HSE06+SOC single point with band energies (14 atoms, 18 k-points, bands at 1 k-point): 63 s on 16 vCPUs (AMD EPYC).", "Together these used 27 vCPU-minutes."]}}